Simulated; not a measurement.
{"formula": "Ag2ZnSiS4", "space_group": "Pc", "property": "lattice thermal conductivity", "of": {"temperature_K": 300}, "method": {"name": "the phonons' Boltzmann equation with three-phonon, four-phonon and isotope scattering, and wave-like tunnelling between branches, on forces from r²SCAN", "program": "The DFT code, phono3py 4.13 and FourPhonon 1.3, with our own scripts for the force constants", "known_error": "In our test of r²SCAN near 300 K on 7 crystals with such strongly damped phonons, it was typically a factor of 1.4 from the measured value, and mostly too low."}, "notes": ["The crystal is taken as perfectly ordered, and any mixing of its elements on one kind of site, as in a solid solution, would usually lower the conductivity, and greatly if their masses differ widely.", "The conductivity is a mean over directions, for the perfect lattice as it is at 0 K, whether or not that survives to this temperature.", "The force constants were fitted to the forces in 142 randomly displaced supercells, with Born charges found by perturbation theory with r²SCAN.", "The strongest bonds set the cubic forces' share, which says little of a loosely held atom.", "The carriers' medians are weighted by the heat that each mode carries, and that of the free path needn't be the product of the other two. These medians follow whichever modes still carry the heat, so more scattering can raise them.", "Branches are counted from the lowest at each wavevector.", "The phonons' mesh has 405 wavevectors, and a listed mode's share of the heat is that of all its equivalent wavevectors together. The modes nearest Γ also stand for the longer waves that the mesh misses, so their shares, and those of the lowest frequencies, depend on the mesh. The four-phonon rates are sampled at random, so the lifetime and share of a mode that is scattered mostly that way can be far off.", "Tunnelling between branches is in the conductivity, and is left out of the shares of the heat and of the medians.", "The grains' walls are taken to scatter every phonon.", "Wavevectors q are in the reciprocal axes of the conventional cell.", "The remaining notes are on the crystal's structure and ground state.", "r²SCAN puts Cu's and Ag's filled d levels too high, so such a compound's gap is typically 0.6 to 1.1 eV too narrow, and can close."], "caution": "Some of these results are doubtful; see the notes after them.", "structure": {"cell": {"a": 6.427, "b": 6.553, "c": 10.163, "beta": 128.8}, "sites": [["Ag", "2a", 0, 0.1536, 0], ["Ag", "2a", 0.234, 0.3205, 0.7475], ["Zn", "2a", 0.7418, 0.3142, 0.242], ["Si", "2a", 0.4979, 0.184, 0.4951], ["S", "2a", 0.1529, 0.1994, 0.4816], ["S", "2a", 0.4096, 0.3156, 0.2733], ["S", "2a", 0.6124, 0.1265, 0.0075], ["S", "2a", 0.8166, 0.3406, 0.7188]], "relaxed_in": "r²SCAN", "starting_structure": "a calculated one from the Materials Project"}, "values": {"conductivity_W_per_m_K": 0.59, "conductivity_by_axis_W_per_m_K": {"a": 0.64, "b": 0.55, "c": 0.62}, "principal_conductivities_W_per_m_K": [0.55, 0.58, 0.64], "isotopically_pure_conductivity_W_per_m_K": 0.6, "conductivity_in_100_nm_grains_W_per_m_K": 0.48, "lattice_thermal_diffusivity_mm2_per_s": 0.33, "isochoric_heat_capacity_MJ_per_m3_K": 1.77, "heat_carriers": {"median_free_path_nm": 16, "median_speed_km_per_s": 1.7, "median_lifetime_ps": 10, "percent_of_heat_capacity_that_carries_half_the_heat": 0.36}, "frequency_below_which_heat_is_carried_cm-1": {"50%": 24, "90%": 111}, "percent_of_heat_by_frequency_cm-1": {"0 to 25": 51, "25 to 50": 29, "50 to 75": 6, "75 to 100": 2, "100 to 125": 6, "125 to 150": 0, "150 to 175": 1, "175 to 200": 1, "200 to 225": 1, "over 225": 5}, "percent_of_heat_by_branch": {"1": 24, "2": 40, "3": 6, "4": 2, "5": 4, "6": 2, "7 to 48": 21}, "modes_that_carry_the_most_heat": [{"branch": 2, "at": "q = (0, 1/9, 0)", "equivalent_wavevectors": 2, "frequency_cm-1": 12, "speed_km_per_s": 2.0, "lifetime_ps": 74, "percent_of_heat": 5.9}, {"branch": 2, "at": "q = (1/9, 0, −1/5)", "equivalent_wavevectors": 2, "frequency_cm-1": 16, "speed_km_per_s": 2.2, "lifetime_ps": 41, "percent_of_heat": 5.0}, {"branch": 2, "at": "q = (0, 1/9, 1/5)", "equivalent_wavevectors": 4, "frequency_cm-1": 21, "speed_km_per_s": 1.9, "lifetime_ps": 28, "percent_of_heat": 4.2}, {"branch": 2, "at": "q = (1/9, 0, 0)", "equivalent_wavevectors": 2, "frequency_cm-1": 18, "speed_km_per_s": 2.3, "lifetime_ps": 27, "percent_of_heat": 4.0}, {"branch": 2, "at": "q = (0, 0, 1/5)", "equivalent_wavevectors": 2, "frequency_cm-1": 18, "speed_km_per_s": 2.0, "lifetime_ps": 33, "percent_of_heat": 3.6}, {"branch": 2, "at": "q = (1/9, 1/9, −1/5)", "equivalent_wavevectors": 4, "frequency_cm-1": 20, "speed_km_per_s": 2.1, "lifetime_ps": 16, "percent_of_heat": 3.0}, {"branch": 1, "at": "q = (1/9, 0, −1/5)", "equivalent_wavevectors": 2, "frequency_cm-1": 13, "speed_km_per_s": 1.8, "lifetime_ps": 35, "percent_of_heat": 2.9}, {"branch": 1, "at": "q = (1/9, 1/9, −1/5)", "equivalent_wavevectors": 4, "frequency_cm-1": 17, "speed_km_per_s": 1.8, "lifetime_ps": 21, "percent_of_heat": 2.7}], "heat_capacity_weighted_anharmonic_linewidth_percent_of_frequency": 4.2, "cubic_forces_at_classical_thermal_displacements_percent_of_harmonic": 21, "four_phonon_percent_of_heat_carrying_phonons_scattering": 25, "tunnelling_percent_of_conductivity": 22}, "ground_state": {"method": "r²SCAN", "program": "dft", "energy_above_hull_meV_per_atom": 0, "magnetic_order": "none"}, "notes_on_the_results": {"notes": ["The direction of the lowest principal value lies along b.", "The conductivity would be 35% higher without four-phonon scattering, and unchanged in the relaxation-time approximation.", "Our own correction for the longest sound waves, which phono3py's mesh samples poorly, gives 15% of the conductivity.", "Tunnelling isn't calculated again for the mean values without four-phonon scattering, with one isotope of each element and in grains, but is held at 0.13 W/(m K).", "At 300 K its phonons are strongly damped. Heat then also shifts their frequencies, which is left out, and can change the value by a third or more.", "A separate calculation of its harmonic spectrum, by frozen waves, found no imaginary mode at its own wavevectors."]}, "run_times": {"this_property": ["Drawing of randomly displaced supercells: 3 s on 4 vCPUs (AMD EPYC).", "r²SCAN single point, 146 runs: from 8 s (64 atoms, 4 k-points) to 38 s (80 atoms, 12 k-points) on 16 vCPUs (AMD EPYC), summing to 37 min.", "r²SCAN DFPT permittivity and Born charges with their ground state (16 atoms, 48 k-points, further k-points of its own for the field's response): 57 s on 16 vCPUs (AMD EPYC).", "phono3py and FourPhonon, phonon Boltzmann transport with three-phonon scattering and randomly sampled four-phonon processes, after a fit of force constants to given forces (16 atoms, 405 three-phonon q-points): 7.8 min on 16 vCPUs (AMD EPYC).", "Together these used 12 vCPU-hours."]}}